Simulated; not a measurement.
{"formula": "KEr2CuSe4", "space_group": "Cmcm", "property": "elastic stiffness", "method": {"name": "r²SCAN, from the stresses under strains of about 1% with the atoms relaxed, at 0 K", "program": "our DFT code", "known_error": "In our tests of r²SCAN on semiconductors and insulators without moments, the bulk modulus was typically 6% from the measured one (167 crystals), and the shear modulus 4%, mostly too high (57)."}, "notes": ["The constants are the independent ones, in Voigt's notation, with x along a and y in the plane of a and b.", "The first three moduli are a polycrystal's, as Hill's means of Reuss's and Voigt's bounds, and they give the sound speeds and the Debye temperature. The hydrostatic bulk modulus is a single crystal's, in the limit of zero pressure. The minimum conductivity is Cahill's estimate of what vibrations alone would carry in the same solid fully disordered, at high temperature, and isn't the crystal's.", "An elastically stable crystal can still have unstable vibrations.", "With 4f held in the core, any softening from those electrons' order or their response to a strain is left out. In our tests on 19 such crystals of trivalent lanthanides, eight of them elements, the bulk modulus was typically 4% from the measured one.", "The remaining notes are on the crystal's structure and ground state.", "Er is calculated as trivalent, with its 4f electrons held in the core, so their moment and levels are left out. Its PAW file is pslibrary's, regenerated with an added f projector that was set by agreement with VASP.", "r²SCAN puts Cu's and Ag's filled d levels too high, so such a compound's gap is typically 0.6 to 1.1 eV too narrow, and can close."], "structure": {"cell": {"a": 4.067, "b": 13.858, "c": 14.196}, "sites": [["K", "4c", 0, 0.1127, 0.25], ["Er", "8f", 0, 0.3657, 0.0648], ["Cu", "4c", 0, 0.8393, 0.25], ["Se", "4a", 0, 0, 0], ["Se", "4c", 0, 0.4356, 0.25], ["Se", "8f", 0, 0.265, 0.611]], "relaxed_in": "r²SCAN", "starting_structure": "a measured one from the Crystallography Open Database"}, "values": {"bulk_modulus_GPa": 50.9, "shear_modulus_GPa": 29.8, "young_modulus_GPa": 74.8, "poisson_ratio": 0.26, "elastically_stable": true, "elastic_constants_GPa": {"C11": 111, "C12": 31.1, "C13": 24.3, "C22": 75.2, "C23": 34.7, "C33": 94.8, "C44": 21.8, "C55": 27.9, "C66": 41.0}, "density_g_per_cm3": 6.25, "hydrostatic_bulk_modulus_GPa": 50.6, "bulk_modulus_bounds_GPa": [50.6, 51.2], "shear_modulus_bounds_GPa": [28.7, 30.8], "universal_anisotropy_index": 0.38, "bulk_over_shear_modulus": 1.71, "young_moduli_along_x_y_z_GPa": [96.5, 57.8, 77.8], "linear_compressibilities_along_x_y_z_per_TPa": [5.37, 8.23, 6.16], "longitudinal_sound_speed_km_per_s": 3.81, "transverse_sound_speed_km_per_s": 2.18, "mean_sound_speed_km_per_s": 2.42, "debye_temperature_K": 247, "minimum_lattice_thermal_conductivity_W_per_m_K": 0.53}, "ground_state": {"method": "r²SCAN", "program": "our DFT code", "energy_above_hull_meV_per_atom": 0, "magnetic_order_without_4f_moments": "none"}, "run_times": {"this_property": ["Our DFT code, r²SCAN relaxation in a fixed cell for the elastic constants, 7 runs (16 atoms, 48 k-points): from 32 s (3 steps) to 4.2 min (4 steps) on 4 vCPUs, summing to 13 min."]}}